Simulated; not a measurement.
{"series": "Pd adatoms at steps of Ir", "what_changes": "the step", "about": "These values are gathered from the members' own records, and the series may have further members that aren't given here. A pair of members is compared in the methods that have both. The methods disagree on it if two put it in opposite orders, each by more than any stated margin, and it's otherwise too close to tell if one is within that margin. Signs are counted likewise. A percentage is null where the mean size is within the margin. Agreement between methods doesn't show that they're right.", "quantities": [{"quantity": "barrier for hopping along the step's foot, in eV", "methods_and_checks": ["Plane-wave PAW in the DFT code. Sites and paths were searched on a learned potential that was corrected to each member's first method, and were converged in every semilocal one, while any hybrid's values are single points. The steps lie only four to six rows apart, and wider terraces weren't tried. That, the slab's thinness and its k-mesh can each move a small value by a large part of itself. A barrier for hopping is the highest saddle on the lowest route that was found from the adatom's lowest site to a copy of it, less that site's energy. Against 5 measured barriers along steps, r²SCAN+rVV10's median error is 35% (0.27 eV), and against 10 measured Ehrlich–Schwoebel barriers it is 0.15 eV (120% of their mean size), with 0.68 eV the worst. PBEsol's are 39% and 136%, and RPBE's 30% and 98%. Always guessing the median measured value would err by 18% and 0.05 eV (44%), so both miss our marks. It was noticed afterwards that one measured descent probably counts from a trap at the step's brink. Counted so, r²SCAN+rVV10's median error falls to 0.10 eV (85%), which still misses. Real steps have kinks, at which descent can be easier."], "members": [{"member": "a B step (with a triangular microfacet) of Ir(111)", "note": "Its own record lists a doubt.", "r²SCAN+rVV10": 0.652, "PBEsol": 0.699, "RPBE": 0.551}, {"member": "a close-packed step of Ir(100)", "r²SCAN+rVV10": 0.598, "PBEsol": 0.638, "RPBE": 0.501}, {"member": "an A step (with a square microfacet) of Ir(111)", "r²SCAN+rVV10": 0.658, "PBEsol": 0.705, "RPBE": 0.577}], "agreement": {"margin": 0.02, "all methods": {"on_each_member's_sign": {"agree": 3, "disagree": 0}, "on_each_pair's_order": {"agree": 2, "disagree": 0, "too_close_to_tell": 1}}, "PBEsol against r²SCAN+rVV10": {"on_each_member's_sign": {"agree": 3, "disagree": 0}, "on_each_pair's_order": {"agree": 2, "disagree": 0, "too_close_to_tell": 1}, "mean_difference": 0.0447, "mean_absolute_difference_as_percent_of_the_mean_size": 7.0, "mean_absolute_difference_in_changes_between_members_as_percent_of_their_mean_size": 11.7}, "RPBE against r²SCAN+rVV10": {"on_each_member's_sign": {"agree": 3, "disagree": 0}, "on_each_pair's_order": {"agree": 2, "disagree": 0, "too_close_to_tell": 1}, "mean_difference": -0.093, "mean_absolute_difference_as_percent_of_the_mean_size": 14.6, "mean_absolute_difference_in_changes_between_members_as_percent_of_their_mean_size": 33.3}}}, {"quantity": "Ehrlich–Schwoebel barrier, by a hop, in eV", "methods_and_checks": ["Plane-wave PAW in the DFT code. Sites and paths were searched on a learned potential that was corrected to each member's first method, and were converged in every semilocal one, while any hybrid's values are single points. The steps lie only four to six rows apart, and wider terraces weren't tried. That, the slab's thinness and its k-mesh can each move a small value by a large part of itself. An Ehrlich–Schwoebel barrier is the descent's saddle less that of the terrace's hop. Against 5 measured barriers along steps, r²SCAN+rVV10's median error is 35% (0.27 eV), and against 10 measured Ehrlich–Schwoebel barriers it is 0.15 eV (120% of their mean size), with 0.68 eV the worst. PBEsol's are 39% and 136%, and RPBE's 30% and 98%. Always guessing the median measured value would err by 18% and 0.05 eV (44%), so both miss our marks. It was noticed afterwards that one measured descent probably counts from a trap at the step's brink. Counted so, r²SCAN+rVV10's median error falls to 0.10 eV (85%), which still misses. Real steps have kinks, at which descent can be easier."], "members": [{"member": "a B step (with a triangular microfacet) of Ir(111)", "note": "Its own record lists a doubt.", "r²SCAN+rVV10": 0.317, "PBEsol": 0.259, "RPBE": 0.197}, {"member": "a close-packed step of Ir(100)", "r²SCAN+rVV10": 0.222, "PBEsol": 0.185, "RPBE": 0.11}, {"member": "an A step (with a square microfacet) of Ir(111)", "r²SCAN+rVV10": 0.229, "PBEsol": 0.178, "RPBE": 0.095}], "agreement": {"margin": 0.02, "all methods": {"on_each_member's_sign": {"agree": 3, "disagree": 0}, "on_each_pair's_order": {"agree": 2, "disagree": 0, "too_close_to_tell": 1}}, "PBEsol against r²SCAN+rVV10": {"on_each_member's_sign": {"agree": 3, "disagree": 0}, "on_each_pair's_order": {"agree": 2, "disagree": 0, "too_close_to_tell": 1}, "mean_difference": -0.0487, "mean_absolute_difference_as_percent_of_the_mean_size": 19.0, "mean_absolute_difference_in_changes_between_members_as_percent_of_their_mean_size": 22.1}, "RPBE against r²SCAN+rVV10": {"on_each_member's_sign": {"agree": 3, "disagree": 0}, "on_each_pair's_order": {"agree": 2, "disagree": 0, "too_close_to_tell": 1}, "mean_difference": -0.122, "mean_absolute_difference_as_percent_of_the_mean_size": 47.7, "mean_absolute_difference_in_changes_between_members_as_percent_of_their_mean_size": 23.2}}}, {"quantity": "energy at the step's foot, from the terrace, in eV", "methods_and_checks": ["Plane-wave PAW in the DFT code. Sites and paths were searched on a learned potential that was corrected to each member's first method, and were converged in every semilocal one, while any hybrid's values are single points. The steps lie only four to six rows apart, and wider terraces weren't tried. That, the slab's thinness and its k-mesh can each move a small value by a large part of itself. It is negative where the step's foot binds the adatom more strongly than the terrace does. It wasn't checked against measurements."], "members": [{"member": "a B step (with a triangular microfacet) of Ir(111)", "note": "Its own record lists a doubt.", "r²SCAN+rVV10": -0.732, "PBEsol": -0.784, "RPBE": -0.522}, {"member": "a close-packed step of Ir(100)", "r²SCAN+rVV10": -0.272, "PBEsol": -0.299, "RPBE": -0.145}, {"member": "an A step (with a square microfacet) of Ir(111)", "r²SCAN+rVV10": -1.002, "PBEsol": -1.051, "RPBE": -0.776}], "agreement": {"margin": 0.02, "all methods": {"on_each_member's_sign": {"agree": 3, "disagree": 0}, "on_each_pair's_order": {"agree": 3, "disagree": 0}}, "PBEsol against r²SCAN+rVV10": {"on_each_member's_sign": {"agree": 3, "disagree": 0}, "on_each_pair's_order": {"agree": 3, "disagree": 0}, "mean_difference": -0.0427, "mean_absolute_difference_as_percent_of_the_mean_size": 6.4, "mean_absolute_difference_in_changes_between_members_as_percent_of_their_mean_size": 3.4}, "RPBE against r²SCAN+rVV10": {"on_each_member's_sign": {"agree": 3, "disagree": 0}, "on_each_pair's_order": {"agree": 3, "disagree": 0}, "mean_difference": 0.188, "mean_absolute_difference_as_percent_of_the_mean_size": 28.1, "mean_absolute_difference_in_changes_between_members_as_percent_of_their_mean_size": 13.6}}}, {"quantity": "adsorption energy at the step's foot, in eV", "methods_and_checks": ["Plane-wave PAW in the DFT code. Sites and paths were searched on a learned potential that was corrected to each member's first method, and were converged in every semilocal one, while any hybrid's values are single points. The steps lie only four to six rows apart, and wider terraces weren't tried. That, the slab's thinness and its k-mesh can each move a small value by a large part of itself. An adsorption energy is from the clean slab and the free atom, and is negative where the atom binds. Against 26 measured adsorption energies of metal atoms, nearly all on metals, r²SCAN+rVV10's median error is 26% (0.53 eV; always guessing the measured median gives 15%), and it binds too strongly in 21. That misses our mark of 10%."], "members": [{"member": "a B step (with a triangular microfacet) of Ir(111)", "note": "Its own record lists a doubt.", "r²SCAN+rVV10": -4.771, "PBEsol": -4.766, "RPBE": -3.488}, {"member": "a close-packed step of Ir(100)", "r²SCAN+rVV10": -5.014, "PBEsol": -4.998, "RPBE": -3.694}, {"member": "an A step (with a square microfacet) of Ir(111)", "r²SCAN+rVV10": -5.018, "PBEsol": -4.996, "RPBE": -3.711}], "agreement": {"margin": 0.02, "all methods": {"on_each_member's_sign": {"agree": 3, "disagree": 0}, "on_each_pair's_order": {"agree": 2, "disagree": 0, "too_close_to_tell": 1}}, "PBEsol against r²SCAN+rVV10": {"on_each_member's_sign": {"agree": 3, "disagree": 0}, "on_each_pair's_order": {"agree": 2, "disagree": 0, "too_close_to_tell": 1}, "mean_difference": 0.0143, "mean_absolute_difference_as_percent_of_the_mean_size": 0.3, "mean_absolute_difference_in_changes_between_members_as_percent_of_their_mean_size": 6.9}, "RPBE against r²SCAN+rVV10": {"on_each_member's_sign": {"agree": 3, "disagree": 0}, "on_each_pair's_order": {"agree": 2, "disagree": 0, "too_close_to_tell": 1}, "mean_difference": 1.3, "mean_absolute_difference_as_percent_of_the_mean_size": 26.4, "mean_absolute_difference_in_changes_between_members_as_percent_of_their_mean_size": 15.0}}}]}